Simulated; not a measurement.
{"formula": "ThO2", "space_group": "Fm-3m", "property": "the elastic constants, and the bulk, shear and Young's moduli", "method": {"name": "small strains, starting from the crystal as relaxed in LAK", "program": "VASP 6.6.1", "run_in": "LAK", "as_run": ["VASP strained the relaxed crystal, in LAK."], "in_general": "The cell is strained slightly along each independent direction, its atoms are relaxed, and the elastic constants are read from the stresses, in the ground state's own method and magnetic order. The moduli are Hill's means for a dense polycrystal at 0 K. They say how a perfect crystal gives at first, and nothing of when it yields or breaks. Our DFT code, VASP or ABINIT gives the forces and stresses, and our own scripts fit the constants to them. Outside our DFT code they also relax the atoms, and they correct VASP's stress for its cutoff."}, "notes": ["VASP strained the relaxed crystal, in LAK."], "values": {"bulk_modulus_in_GPa": 189, "shear_modulus_in_GPa": 87, "Young's_modulus_in_GPa": 227}, "structure": {"cell": {"a": 5.655}, "sites": [["Th", "4a", 0, 0, 0], ["O", "8c", 0.25, 0.25, 0.25]], "relaxed_in": "LAK", "starting_structure": "a measured one from the Crystallography Open Database"}, "notes_on_the_results": {"notes": ["Elastic constants in GPa (atoms relaxed under strains of about 1%): C₁₁ = 358, C₁₂ = 104, C₄₄ = 67.9.", "A polycrystal, by Hill's mean: bulk modulus 189 GPa, shear modulus 87.4 GPa, Young's modulus 227 GPa, Poisson's ratio 0.30."]}, "run_times": {"this_calculation": ["The learned potential PET-OMat, finite-difference Hessian to precondition DFT's relaxation, 2 runs (3 atoms): 8 to 9 s each on 4 vCPUs (Intel Xeon).", "VASP, LAK relaxation in a fixed cell for the elastic constants, 2 runs (3 atoms, 432 k-points, 2 steps): 1.7 to 1.8 min each on 4 vCPUs (AMD EPYC).", "Together these used 15 vCPU-minutes."]}}